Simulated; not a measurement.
{"formula": "LaAg(IO3)4", "space_group": "Cc", "property": "relaxed structure and formation energy", "method": {"name": "r²SCAN+rVV10", "program": "our DFT code", "known_error": "On layered crystals in our tests, it missed measured formation enthalpies by 0.08 eV per atom and volumes by 1.9% on average. Its competing phases and elements may have used any of our builds. Put on one zero, their energies agreed within 0.13 meV per atom in nine of ten, but about one magnetic run in fifty ended in another state."}, "notes": ["The values with spin–orbit coupling rest on a further run, with no atom moved. All the others leave it out. In our tests on six compounds, our DFT code and VASP differed by 0.01 eV per atom on average in the coupling's effect on the formation energy.", "The hull is built from a list of measured and predicted phases of these elements, in the same method. Most of those were relaxed by a learned potential and then loosely by DFT, which in a few left the potential's cell as it was.", "In our tests the cohesive energies of 22 transition metals missed by 0.4 eV per atom on average, and a compound carries its elements' errors in proportion.", "A label such as Ag1 counts that element's sites, in the structure's order.", "Our list of phases has no other structure of this formula, so none was compared.", "r²SCAN+rVV10 puts Cu's and Ag's filled d levels too high, so such a compound's gap is typically 0.8 to 1.5 eV too narrow, and can close.", "With spin–orbit coupling a gap in r²SCAN+rVV10 is usually too narrow, so it needn't be nearer the real one than the gap without."], "caution": "Some of these results are doubtful; see the notes after them.", "structure": {"cell": {"a": 31.651, "b": 5.591, "c": 12.917, "beta": 90.44}, "sites": [["Ag", "4a", 0.0014, 0.2129, -0.0016], ["Ag", "4a", 0.0739, 0.2582, 0.4135], ["La", "4a", 0.1174, 0.2975, 0.1169], ["La", "4a", 0.4096, 0.1922, 0.1184], ["I", "4a", 0.0298, 0.2377, 0.6604], ["I", "4a", 0.1366, 0.1952, 0.8257], ["I", "4a", 0.1946, 0.2395, 0.5203], ["I", "4a", 0.2334, 0.3074, 0.2518], ["I", "4a", 0.2925, 0.1821, 0.9867], ["I", "4a", 0.3318, 0.2596, 0.7221], ["I", "4a", 0.3918, 0.2962, 0.4084], ["I", "4a", 0.4733, 0.2028, 0.8221], ["O", "4a", 0.0097, 0.0476, 0.3135], ["O", "4a", 0.0131, 0.493, 0.8675], ["O", "4a", 0.052, 0.4592, 0.5707], ["O", "4a", 0.0582, 0.0159, 0.1079], ["O", "4a", 0.1004, 0.3801, 0.7473], ["O", "4a", 0.1034, 0.1705, 0.9389], ["O", "4a", 0.1189, 0.098, 0.2825], ["O", "4a", 0.1492, 0.4297, 0.4855], ["O", "4a", 0.1676, 0.0564, 0.6157], ["O", "4a", 0.1872, 0.4421, 0.1886], ["O", "4a", 0.1916, 0.0362, 0.4104], ["O", "4a", 0.234, 0.4883, 0.3675], ["O", "4a", 0.2561, 0.0174, 0.0684], ["O", "4a", 0.2731, 0.4581, 0.1748], ["O", "4a", 0.2903, 0.0049, 0.8699], ["O", "4a", 0.3357, 0.4451, 0.8375], ["O", "4a", 0.3409, 0.0569, 0.0426], ["O", "4a", 0.3608, 0.4433, 0.6311], ["O", "4a", 0.3751, 0.0528, 0.7544], ["O", "4a", 0.4109, 0.4305, 0.9652], ["O", "4a", 0.4236, 0.3356, 0.293], ["O", "4a", 0.4284, 0.0956, 0.4769], ["O", "4a", 0.4696, 0.1035, 0.6872], ["O", "4a", 0.4824, 0.3402, 0.0849]], "relaxed_in": "r²SCAN+rVV10", "before_relaxation": {"source": "a calculated one from the Materials Project", "space_group": "Cc", "cell": {"a": 32.348, "b": 5.772, "c": 13.078, "beta": 90.66}, "sites": [["Ag", "4a", 0, 0.2161, 0], ["Ag", "4a", 0.0738, 0.2639, 0.4123], ["La", "4a", 0.1178, 0.2945, 0.1188], ["La", "4a", 0.4091, 0.1943, 0.1174], ["I", "4a", 0.0308, 0.2346, 0.6578], ["I", "4a", 0.136, 0.1955, 0.8251], ["I", "4a", 0.1932, 0.2325, 0.5231], ["I", "4a", 0.2329, 0.314, 0.255], ["I", "4a", 0.293, 0.1749, 0.9853], ["I", "4a", 0.333, 0.2677, 0.7209], ["I", "4a", 0.3923, 0.2978, 0.4098], ["I", "4a", 0.4735, 0.1973, 0.8205], ["O", "4a", 0.0097, 0.059, 0.3094], ["O", "4a", 0.0126, 0.489, 0.8668], ["O", "4a", 0.0525, 0.4632, 0.5736], ["O", "4a", 0.059, 0.0083, 0.0997], ["O", "4a", 0.1016, 0.3886, 0.7485], ["O", "4a", 0.1048, 0.1828, 0.9405], ["O", "4a", 0.1155, 0.0861, 0.2814], ["O", "4a", 0.1486, 0.426, 0.4943], ["O", "4a", 0.1674, 0.0467, 0.6179], ["O", "4a", 0.1859, 0.4368, 0.1922], ["O", "4a", 0.1892, 0.042, 0.4104], ["O", "4a", 0.2329, 0.4868, 0.3723], ["O", "4a", 0.2577, 0.0108, 0.0673], ["O", "4a", 0.2711, 0.4663, 0.178], ["O", "4a", 0.2905, 0.0068, 0.8671], ["O", "4a", 0.3382, 0.4392, 0.8391], ["O", "4a", 0.3419, 0.0601, 0.0397], ["O", "4a", 0.3607, 0.4547, 0.6308], ["O", "4a", 0.3751, 0.0559, 0.7464], ["O", "4a", 0.4139, 0.441, 0.9679], ["O", "4a", 0.4226, 0.3266, 0.2928], ["O", "4a", 0.4271, 0.0898, 0.4773], ["O", "4a", 0.4681, 0.0961, 0.6871], ["O", "4a", 0.4829, 0.3348, 0.0856]]}}, "values": {"formation_energy_eV_per_atom": -0.913, "energy_above_hull_meV_per_atom": 7, "cohesive_energy_eV_per_atom": 3.55, "band_gap_eV": 2.79, "gap_is_direct": false, "least_direct_gap_eV": 2.81, "density_g_per_cm3": 5.5, "volume_Å3_per_atom": 15.87, "magnetic_order": "none", "formation_energy_with_spin_orbit_eV_per_atom": -0.899, "band_gap_with_spin_orbit_eV": 2.68, "least_direct_gap_with_spin_orbit_eV": 2.69, "dimensions_of_bonding": 3, "is_polar": true, "nearest_neighbours_Å": {"I–O": 1.8, "Ag–O": 2.34, "La–O": 2.39}, "neighbours": {"Ag1": "7 O at 2.34 to 2.84 Å [2 more O at 3.30 to 3.33 Å]", "Ag2": "8 O at 2.39 to 3.07 Å [1 more O at 3.34 Å]", "La1 and La2": "8 O at 2.39 to 2.67 Å", "I1, I4, I5, I6 and I8": "3 O at 1.80 to 1.84 Å [IO₃ trigonal pyramid]", "I2, I3 and I7": "4 O (3 at 1.80 to 1.84 and 1 at 2.42 to 2.49 Å) [IO₃ trigonal pyramid]", "O1": "1 I at 1.81 Å and 2 Ag at 2.67 and 2.81 Å", "O2": "1 I at 1.82 Å and 2 Ag at 2.34 and 2.45 Å", "O3": "1 I at 1.84 Å, 2 Ag at 2.43 and 2.60 Å and 1 La at 2.54 Å", "O4": "1 I at 1.81 Å, 1 La at 2.45 Å and 2 Ag at 2.53 and 2.99 Å", "O5, O9, O10, O17, O18, O19, O20 and O21": "1 I at 1.80 to 1.84 Å and 1 La at 2.39 to 2.56 Å", "O6, O7, O22 and O24": "1 I at 1.81 to 1.84 Å, 1 La at 2.41 to 2.51 Å and 1 Ag at 2.39 to 2.59 Å", "O8 and O23": "1 I at 1.83 to 1.84 Å, 1 La at 2.50 to 2.67 Å and 1 Ag at 2.73 to 2.84 Å", "O11, O13 and O16": "2 I (1 at 1.82 and 1 at 2.42 to 2.49 Å) (130 to 136° apart)", "O12, O14 and O15": "1 I at 1.80 to 1.82 Å"}, "shortest_distances_of_other_pairs_Å": {"Ag–I": 3.39, "Ag–Ag": 3.67, "Ag–La": 3.86}, "lowest_mixture_of_other_formulas": [{"formula": "La(IO3)3", "space_group": "Cc", "share_of_atoms": 0.722, "formation_energy_eV_per_atom": -1.131, "structure_is_from": "the Materials Project"}, {"formula": "AgIO3", "space_group": "Pbca", "share_of_atoms": 0.278, "formation_energy_eV_per_atom": -0.369, "structure_is_from": "the Materials Project"}], "energy_above_that_mixture_meV_per_atom": 7}, "notes_on_the_results": {"notes": ["DFT reaches this structure both by itself and after a learned potential has taken the relaxation's first steps. No distortion of lower symmetry was looked for, except any that an order of spins or orbitals brings, so the crystal may be unstable against one.", "Through its 7 O, Ag1 shares edges with 2 Ag, 2 La and 1 I, and corners with 1 La and 5 I. Through its 8 O, Ag2 shares edges with 2 Ag, 3 La and 3 I, and corners with 2 I. Through its 8 O, La1 shares edges with 4 Ag, and corners with 8 I. Through its 8 O, La2 shares an edge with 1 Ag, and corners with 1 Ag and 8 I. Through its 3 to 4 O, each I shares edges with 0 to 2 Ag, and corners with 0 to 3 Ag, 1 to 3 La and 0 to 2 I (I–O–I 130 to 136°).", "The strongest bonds, judged by their lengths, form a three-dimensional network, which would be layers without the I–O bonds of 2.49 Å or more.", "The formation energy is relative to fcc Ag, double hcp La, solid I₂ and O₂ molecules.", "The relaxed crystal is itself among the listed phases, one from the Materials Project, and the Materials Project or the COD lists a sample in its space group.", "No moments survive from a start with parallel spins.", "The band gap is indirect, from a point near k = (0, 0.23, 0) to Γ. At their nearest, the two edges' k-points lie 0.25 Å⁻¹ apart. The least direct gap lies at Γ. Here k is in the reciprocal axes of the conventional cell.", "Its band edges weren't searched for again with spin–orbit coupling, so its gap with that may be too wide."]}, "run_times": {"relaxation_and_ground_state": ["The learned potential PET-MAD, first guess at the structure, which DFT may not use (72 atoms): 24 s on 4 vCPUs (AMD EPYC).", "Our DFT code, r²SCAN+rVV10 single point, 3 runs (72 atoms): from 50 s (40 k-points) to 61 s (10 k-points, spin-polarised) on 16 vCPUs (AMD EPYC), summing to 2.8 min.", "Our DFT code, r²SCAN+rVV10 single point (72 atoms, 10 k-points): 61 s on 4 vCPUs (Intel Xeon 6975P-C).", "Our DFT code, r²SCAN+rVV10 relaxation (72 atoms, 10 k-points, 9 steps): 92 s on 16 vCPUs (AMD EPYC).", "Our DFT code, r²SCAN+rVV10 relaxation (72 atoms, 10 k-points, 7 steps): 6 s on one H100 GPU.", "Our DFT code, r²SCAN+rVV10 single point with band energies, 2 runs (72 atoms, 10 k-points): 69 s (bands at 16 k-points) and 99 s (bands at 33 k-points) on 16 vCPUs (AMD EPYC).", "Our DFT code, r²SCAN+rVV10+SOC single point with band energies (72 atoms, 10 k-points, bands at 12 k-points): 9 s on one H100 GPU.", "Together these used 2.0 vCPU-hours and 15 s of an H100."]}}